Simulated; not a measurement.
{"formula": "C2H10N2O6P2Zn2", "space_group": "P2_1/c", "property": "point defect", "of": {"defect": "C vacancy"}, "method": {"name": "r²SCAN+rVV10 supercell at one k-point, searched from several starting structures in PBEsol, corrected for its size, and set against HSE06's band edges", "program": "VASP 6.6.1, with our DFT code for the band edges and the permittivity, and pydefect 0.10.1 for the correction"}, "notes": ["Charges from +2 to −2 were calculated, in a supercell of 96 atoms whose images lie 8.5 Å apart. There, at one mean-value k-point, away from Γ, VASP relaxed 16 defect structures with PBEsol, and then, with r²SCAN+rVV10, the best at each charge that the defect held. A relaxation stops, often at its first step in the second functional, once it is predicted to gain under 4 meV more in the first or 8 meV in the second, and that gain is counted. One that runs out of steps may have up to 50 meV left. The size correction (after Kumagai and Oba) uses a static permittivity of 4.1 to 5.3 by axis.", "Only the nearest neighbours are listed, so longer bonds may be left out.", "The remaining notes are on the crystal's structure and ground state.", "The gap in r²SCAN+rVV10 is typically 20 to 30% too narrow, by our tests."], "caution": "Some of these results are doubtful; see the notes after them.", "structure": {"cell": {"a": 5.862, "b": 10.889, "c": 8.49, "beta": 118.88}, "sites": [["N", "4e", 0.1849, 0.1095, 0.4292], ["H", "4e", 0.0888, 0.1873, 0.4328], ["H", "4e", 0.1505, -0.0002, 0.7054], ["H", "4e", 0.141, 0.5818, 0.9278], ["H", "4e", 0.3524, 0.1076, 0.5506], ["H", "4e", 0.3836, 0.6423, 0.463], ["Zn", "4e", 0.276, 0.1203, 0.2317], ["C", "4e", 0.0305, 0.0005, 0.4224], ["P", "4e", 0.3071, 0.6541, 0.5958], ["O", "4e", 0.0101, 0.6658, 0.4998], ["O", "4e", 0.4042, 0.5404, 0.7151], ["O", "4e", 0.433, 0.7304, 0.2047]], "relaxed_in": "r²SCAN+rVV10", "starting_structure": "a measured one from the Crystallography Open Database"}, "values": {"stable_charges": null, "transition_levels": null, "formation_energy_with_fermi_level_at_valence_band_top_eV": null, "formation_energy_with_fermi_level_in_mid_gap_eV": null}, "ground_state": {"method": "r²SCAN+rVV10", "program": "our DFT code", "energy_above_hull_meV_per_atom": 76, "magnetic_order": "none"}, "notes_on_the_results": {"notes": ["The band edges are HSE06's, by our DFT code, 7.1 eV apart. Aligned by the mean electrostatic potential, HSE06's valence-band top lies 0.79 eV below r²SCAN+rVV10's, and its conduction-band bottom 0.53 eV above r²SCAN+rVV10's, whose gap is 5.77 eV with the supercell's settings. Unless it is said below, a deep level stays put while those edges move, so its depth changes by that edge's shift.", "The defect's levels aren't settled, since at a charge of −1 the whole cell rearranged. Started from the same rearrangement, the perfect supercell gains nothing that matters in PBEsol, so the rearrangement is the defect's own, and reaches too far for this cell.", "The study goes on without counting those runs of the defect, so none of the numbers below is settled. As the Fermi level rises through the gap, the defect's charge goes from +2 to 0, then −2. (+2/0) lies 1.93 eV above the valence-band top and 5.16 eV below the conduction-band bottom. It takes more than one electron at once (negative U), and there the charge +1 lies 0.24 eV higher. (0/−2) lies 4.82 eV above the valence-band top and 2.28 eV below the conduction-band bottom. It takes more than one electron at once (negative U), and there the charge −1 lies 1.18 eV higher.", "At a charge of 0, one H atom nearby moves 2.0 Å, and then has 1 H at 0.70 Å, while one other H atom moves 1.3 Å away from the site, and 4 atoms have between them formed 1 H–H bond of 0.70 Å and 1 C–N bond of 1.51 Å. At a charge of +2, one H atom nearby moves 2.2 Å away from the site, and then has 1 O at 0.97 Å, while one other H atom moves 1.5 Å, and 4 atoms have between them formed 1 H–O bond of 0.97 Å and 1 H–N bond of 1.02 Å. At a charge of −2, one H atom nearby moves 1.6 Å, and then has 1 Zn at 1.58 Å, while 2 other H atoms move 1.0 to 1.3 Å, and one C and one H have formed a bond of 1.08 Å.", "Formation energy, not settled: 1.49 eV with the Fermi level in mid-gap (−2.38 eV at the valence-band top and −3.06 eV at the conduction-band bottom), with a chemical potential, counted from the element at 0 K, of 0.00 eV for C, in equilibrium with elemental C, solid CH₄ from the Materials Project, solid ZnP₂ from the Materials Project, solid Zn₄P₆ON₁₂ from the Materials Project, solid NH₄ZnPO₄ and solid NH₄Zn₄(NH₃)(PO₄)₃ from the Materials Project. By these energies the crystal can't form from H₂, N₂ and O₂ at 1000 K and 1 bar (−0.71 eV for H, −1.03 eV for N and −1.10 eV for O), so, of the growths that its competing phases allow, the one that needs the least of those gases is taken, whether or not it is the best. Where the energy is below zero, the defect would form until it had moved the Fermi level. These energies put the crystal 76 meV per atom above its competing phases of other formulas, so it is taken as level with them, which narrows the chemical potentials' range or fixes them.", "At a charge of +2 the defect can capture an electron from the conduction-band bottom, which frees 4.92 eV. Its luminescence isn't settled, since its levels aren't, so these numbers are only for information. The atoms then move, by 6.3 amu^½ Å in mass-weighted distance, and give 1.82 eV to phonons, so the emission peaks at 3.10 eV. Of that relaxation, 0.30 eV is the correction for the cell's size, mostly for the ions' polarisation beyond it. The motion and its forces are only those within the cell. By the forces that set off that motion, the phonons' mean energy is 126 meV, and so the Huang–Rhys factor is 15. That makes the band 1.13 eV wide at half its height in the cold, and 1.14 eV at 300 K. The two states' parabolas cross 1.3 eV up, which is the classical barrier to capture without light. Any error in HSE06's gap passes into these energies. This capture is at the level (+2/+1), 2.17 eV above the valence-band top and 4.92 eV below the conduction-band bottom. That isn't among the levels above, since the state at a charge of +1 misses being stable by 0.24 eV where it comes nearest. In that state, with one unpaired electron and 88% of the atoms' spin on one N, one C and one Zn, one H atom nearby moves 2.2 Å away from the site, and then has 1 O at 0.98 Å, while one other H atom moves 1.3 Å, and 4 atoms have between them formed 1 H–O bond of 0.98 Å and 1 H–N bond of 1.03 Å.", "At a charge of −1 and −2 at least one starting structure didn't settle, or rearranged the whole cell, and is left out.", "These further numbers aren't settled. Another state at a charge of −1 isn't counted, since the whole cell rearranged. If it is counted, then by r²SCAN+rVV10's own states, at +2, +1, 0, −1 and −2, the uncounted state at a charge of −1 misses being stable by 0.99 eV."], "on_the_method": {"known_error": "This sort of defect wasn't checked systematically, but donors' levels deeper than 0.1 eV were 0.4 eV from measured ones on average, and anion vacancies' 0.6 eV; formation energies were 0.5 eV off for Schottky and Frenkel pairs, nearly all in halides, and a like calculation of neutral oxygen vacancies was 0.8 eV off."}}, "run_times": {"this_property": ["Our DFT code, r²SCAN single point, 2 runs (48 atoms): 8 s (24 k-points) and 17 s (80 k-points) on 16 vCPUs (AMD EPYC).", "Our DFT code, r²SCAN single point with band energies, 2 runs (48 atoms, 24 k-points): 10 s (bands at 17 k-points) and 23 s (bands at 79 k-points) on 16 vCPUs (AMD EPYC).", "Our DFT code, HSE06 single point with band energies (48 atoms, 12 k-points, bands at 2 k-points): 3.9 min on 16 vCPUs (Intel Xeon).", "Our DFT code, r²SCAN single point with band energies (48 atoms, 40 k-points, bands at 4 k-points): 18 s on 16 vCPUs (Intel Xeon).", "Our DFT code, r²SCAN DFPT Γ-point phonons, permittivity and Born charges with their ground state (48 atoms, 24 k-points, further k-points of its own for the field's response): 2.9 min on 16 vCPUs (Intel Xeon).", "pydefect, finite-size charge corrections, 22 runs: 2 to 4 s each on 4 vCPUs, summing to 66 s.", "Its runs, timed or not, include those on the perfect crystal, and any on an element, but not those behind its hull of competing phases."]}}